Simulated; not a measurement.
{"formula": "CaMg2Ga2", "space_group": "C2/m", "property": "relaxed structure and formation energy", "method": {"name": "r²SCAN", "program": "dft", "known_error": "On alloys and other crystals with few anions or none in our tests, it missed measured formation enthalpies by 0.05 eV per atom and volumes by 1.5% on average. Its competing phases and elements may have used any of our builds. Put on one zero, their energies agreed within 0.13 meV per atom in nine of ten, but about one magnetic run in fifty ended in another state."}, "notes": ["A learned potential took the relaxation's first steps, and DFT finished it. No distortion of lower symmetry was looked for, except any that an order of spins or orbitals brings, so the crystal may be unstable against one.", "The hull is built from a list of measured and predicted phases of these elements, in the same method. Most of those were relaxed by a learned potential and then loosely by DFT, which in a few left the potential's cell as it was.", "The states at the Fermi level are averaged over about 0.1 eV.", "The formation energy is relative to fcc Ca, hcp Mg and α-Ga."], "structure": {"cell": {"a": 11.162, "b": 4.145, "c": 5.203, "beta": 103.45}, "sites": [["Ca", "2a", 0, 0, 0], ["Mg", "4i", 0.3568, 0, 0.4302], ["Ga", "4i", 0.2758, 0, 0.8839]], "relaxed_in": "r²SCAN", "before_relaxation": {"source": "a calculated one from the Alexandria database", "space_group": "C2/m", "cell": {"a": 11.201, "b": 4.179, "c": 5.248, "beta": 104.21}, "sites": [["Ca", "2a", 0, 0, 0], ["Mg", "4i", 0.3586, 0, 0.4326], ["Ga", "4i", 0.2763, 0, 0.8826]]}}, "values": {"formation_energy_eV_per_atom": -0.312, "energy_above_hull_meV_per_atom": 51, "cohesive_energy_eV_per_atom": 2.55, "band_gap_eV": 0.0, "states_at_fermi_level_per_eV_per_atom": 0.39, "unenhanced_sommerfeld_coefficient_mJ_per_K2_per_mol_of_atoms": 0.92, "density_g_per_cm3": 3.24, "volume_Å3_per_atom": 23.42, "magnetic_order": "none", "dimensions_of_bonding": 3, "is_polar": false, "nearest_neighbours_Å": {"Ga–Ga": 2.53, "Mg–Ga": 2.72, "Ca–Ga": 3.2}, "neighbours": {"Ca": "6 Ga (4 at 3.20 and 2 at 3.27 Å) and 8 Mg (4 at 3.67 and 4 at 3.68 Å)", "Mg": "4 Ga (1 at 2.72, 1 at 2.77 and 2 at 2.83 Å), 3 Mg (1 at 3.11 and 2 at 3.36 Å) and 4 Ca (2 at 3.67 and 2 at 3.68 Å)", "Ga": "2 Ga at 2.53 Å, 4 Mg (1 at 2.72, 1 at 2.77 and 2 at 2.83 Å) and 3 Ca (2 at 3.20 and 1 at 3.27 Å)"}, "lowest_mixture_of_other_formulas": [{"formula": "CaGa2", "space_group": "P6_3/mmc", "share_of_atoms": 0.6, "formation_energy_eV_per_atom": -0.601, "structure_is_from": "the Materials Project"}, {"formula": "Mg", "share_of_atoms": 0.4}], "energy_above_that_mixture_meV_per_atom": 49}, "notes_on_the_results": {"notes": ["The crystal lies 51 meV per atom above another structure of this formula, one from Alexandria in space group I4/mmm. That structure has a formation energy of −0.363 eV per atom and 22.5 Å³ per atom, and is listed with 5 atoms in its primitive cell. On its own mesh of k-points, that structure's gap is zero in r²SCAN.", "No moments survive from a start with parallel spins."]}, "run_times": {"relaxation_and_ground_state": ["The learned potential PET-MAD, first guess at the structure, which DFT may not use (5 atoms): 11 s on 4 vCPUs (AMD EPYC).", "r²SCAN single point, 4 runs (5 atoms): from 11 s (360 k-points, light settings) to 21 s (768 k-points) on 4 vCPUs (Intel Xeon), summing to 69 s.", "r²SCAN relaxation (5 atoms, 336 k-points, 6 steps): 6 s on 16 vCPUs (AMD EPYC).", "r²SCAN single point with band energies (5 atoms, 420 k-points, bands at 551 k-points): 5 s on 16 vCPUs (AMD EPYC).", "Together these used 8.3 vCPU-minutes."]}}